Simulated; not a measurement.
{"formula": "TmZn", "space_group": "Pm-3m", "property": "Bader charges", "method": {"name": "r²SCAN, with Bader's analysis of the density", "program": "our DFT code", "known_error": "In our tests on ten compounds of lanthanides with 4f in the core, our DFT code's charge on the lanthanide was 0.03 to 0.08 e higher than VASP's, and no other element's differed by more."}, "notes": ["A Bader charge is not an oxidation state: in a salt it's usually smaller, and in an alloy it also counts how the atoms share the space.", "Our own script averages the atoms' charges, and gives any maximum of the density on a bond between two like atoms of a non-metal or metalloid to those atoms.", "Electrons between the atoms, as in an electride, count as an atom's unless the density has a maximum there.", "The remaining notes are on the crystal's structure and ground state.", "Tm is calculated as trivalent, with its 4f electrons held in the core, so their moment and levels are left out. Its PAW file is pslibrary's, regenerated with an added f projector that was set by agreement with VASP."], "structure": {"cell": {"a": 3.49}, "sites": [["Tm", "1a", 0, 0, 0], ["Zn", "1b", 0.5, 0.5, 0.5]], "relaxed_in": "r²SCAN", "starting_structure": "a measured one from the Crystallography Open Database"}, "values": {"mean_charges_e": {"Tm": 1.38, "Zn": -1.38}, "mean_basin_volumes_Å3": {"Tm": 17.5, "Zn": 25.1}}, "ground_state": {"method": "r²SCAN", "program": "our DFT code", "energy_above_hull_meV_per_atom": 0, "magnetic_order_without_4f_moments": "none"}, "run_times": {"this_property": ["Our DFT code, r²SCAN single point with Bader charges (2 atoms, 5,324 k-points): 6 s on 4 vCPUs (AMD EPYC)."]}}